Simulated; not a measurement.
{"formula": "Mg3Rh2CuIn3", "space_group": "P-62m", "property": "relaxed structure and formation energy", "method": {"name": "r²SCAN", "program": "dft", "known_error": "On alloys and other crystals with few anions or none in our tests, it missed measured formation enthalpies by 0.05 eV per atom and volumes by 1.5% on average. Its competing phases and elements may have used any of our builds. Put on one zero, their energies agreed within 0.13 meV per atom in nine of ten, but about one magnetic run in fifty ended in another state."}, "notes": ["A learned potential took the relaxation's first steps, and DFT finished it. No distortion of lower symmetry was looked for, except any that an order of spins or orbitals brings, so the crystal may be unstable against one.", "The hull is built from a list of measured and predicted phases of these elements, in the same method. Most of those were relaxed by a learned potential and then loosely by DFT, which in a few left the potential's cell as it was.", "In our tests the cohesive energies of 22 transition metals missed by 0.4 eV per atom on average, and a compound carries its elements' errors in proportion.", "The states at the Fermi level are averaged over about 0.1 eV.", "The formation energy is relative to hcp Mg, fcc Rh, fcc Cu and tetragonal In.", "Our list of phases has no other structure of this formula, so none was compared."], "values": {"formation_energy_eV_per_atom": -0.313, "energy_above_hull_meV_per_atom": 77, "cohesive_energy_eV_per_atom": 3.32, "band_gap_eV": 0.0, "states_at_fermi_level_per_eV_per_atom": 0.37, "unenhanced_sommerfeld_coefficient_mJ_per_K2_per_mol_of_atoms": 0.88, "density_g_per_cm3": 7.13, "volume_Å3_per_atom": 17.78, "magnetic_order": "none", "dimensions_of_bonding": 3, "is_polar": false, "nearest_neighbours_Å": {"Cu–In": 2.7, "Rh–In": 2.74, "Mg–Rh": 2.85}, "neighbours": {"Mg": "4 Rh at 2.85 Å, 1 Cu at 2.95 Å, 6 In (2 at 2.96 and 4 at 3.09 Å) and 2 Mg at 3.18 Å", "Rh": "3 In at 2.74 Å, 6 Mg at 2.85 Å and 2 Rh at 3.18 Å", "Cu": "6 In at 2.70 Å, 3 Mg at 2.95 Å and 2 Cu at 3.18 Å", "In": "2 Cu at 2.70 Å, 2 Rh at 2.74 Å, 6 Mg (2 at 2.96 and 4 at 3.09 Å) and 2 In at 3.18 Å [anticuboctahedron]"}, "lowest_mixture_of_other_formulas": [{"formula": "MgRhIn", "space_group": "P4_2/mmc", "share_of_atoms": 0.5, "formation_energy_eV_per_atom": -0.513, "structure_is_from": "Alexandria"}, {"formula": "Mg2RhIn3", "space_group": "Pmma", "share_of_atoms": 0.333, "formation_energy_eV_per_atom": -0.337, "structure_is_by_analogy": true}, {"formula": "MgCu2", "space_group": "Fd-3m", "share_of_atoms": 0.167, "formation_energy_eV_per_atom": -0.126, "structure_is_from": "the Materials Project"}], "energy_above_that_mixture_meV_per_atom": 77}, "structure": {"cell": {"a": 7.623, "c": 3.18}, "sites": [["Mg", "3f", 0.3872, 0, 0], ["Rh", "2d", "1/3", "2/3", 0.5], ["Cu", "1a", 0, 0, 0], ["In", "3g", 0.714, 0, 0.5]], "relaxed_in": "r²SCAN", "before_relaxation": {"source": "a calculated one from the Alexandria database", "space_group": "P-62m", "cell": {"a": 7.722, "c": 3.193}, "sites": [["Mg", "3f", 0.387, 0, 0], ["Rh", "2d", "1/3", "2/3", 0.5], ["Cu", "1a", 0, 0, 0], ["In", "3g", 0.7125, 0, 0.5]]}}, "notes_on_the_results": {"notes": ["No lower state came from starting with parallel or opposed spins."]}, "run_times": {"relaxation_and_ground_state": ["The learned potential PET-MAD, first guess at the structure, which DFT may not use (9 atoms): 11 s on 4 vCPUs (AMD EPYC).", "r²SCAN single point, 11 runs: from 9 s (9 atoms, 275 k-points, light settings) to 42 s (18 atoms, 150 k-points, spin-polarised, light settings) on 4 vCPUs (AMD EPYC), summing to 3.4 min.", "r²SCAN single point (18 atoms, 198 k-points, spin-polarised, light settings): 26 s on 16 vCPUs (AMD EPYC).", "r²SCAN relaxation (9 atoms, 300 k-points, 6 steps): 24 s on 4 vCPUs (AMD EPYC).", "r²SCAN single point with band energies (9 atoms, 300 k-points, bands at 152 k-points): 17 s on 16 vCPUs (Intel Xeon).", "Together these used 27 vCPU-minutes."]}}